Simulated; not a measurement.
{"formula": "Sr2CrF6", "space_group": "P4_2/mnm", "property": "band gap and magnetic moments under pressure", "method": {"name": "r²SCAN+U (U = 1 eV on Cr), from cells of slightly less and more volume with the shape and atoms relaxed, at 0 K", "program": "dft", "known_error": "In our tests of r²SCAN on nine mostly stiff crystals without moments, the gap's dE/d ln V was on average 1.0 eV from the measured one and its dE/dP 7 meV per GPa, though a soft crystal's error per GPa can be many times that, and those tests say nothing of a magnet's slopes."}, "notes": ["The remaining notes are on the crystal's structure and ground state.", "In our tests on five chlorides and bromides, the gap in r²SCAN with a U was up to 1.5 eV too narrow. We have tested no fluoride, whose gap may be several eV too narrow.", "r²SCAN+U can choose the wrong magnetic order, or give one to a crystal that really has none."], "caution": "Some of these results are doubtful; see the notes after them.", "structure": {"cell": {"a": 5.215, "c": 11.159}, "sites": [["Sr", "4e", 0, 0, 0.3356], ["Cr", "2a", 0, 0, 0], ["F", "4f", 0.2723, 0.2723, 0], ["F", "8j", 0.3194, 0.3194, 0.344]], "relaxed_in": "r²SCAN+U (U = 1 eV on Cr)", "starting_structure": "a calculated one from the Alexandria database"}, "values": {"gap_slope_with_pressure_meV_per_GPa": -15.1, "gap_slope_with_log_volume_eV": 1.02, "least_direct_gap_slope_with_log_volume_eV": 1.02, "log_moment_slope_with_log_volume": 0.01, "hydrostatic_bulk_modulus_GPa": 67.2}, "ground_state": {"method": "r²SCAN+U", "program": "dft", "energy_above_hull_meV_per_atom": 141, "band_gap_eV": 1.73, "magnetic_order": "ferromagnetic", "kind_of_order_is_decided_in_this_method": false}, "notes_on_the_results": {"notes": ["With 2% less and more volume (steps of 0.02 in ln V), and the shape and atoms relaxed, in the same magnetic order, the pressure changes by +1.40 and −1.29 GPa, which is a bulk modulus of 67.2 GPa. Each 1% of volume changes a by 0.43% and c by 0.15%.", "The r²SCAN+U gap changes by −21 meV when squeezed and by +19 meV when stretched, so dE/d ln V is 1.02 eV and dE/dP is −15.1 meV per GPa.", "The gap stays direct, so the least direct gap has nearly the same slope.", "The integral of the spin density's size, which is 0.45 μB per atom, changes by −0.02% when squeezed and by +0.03% when stretched, so d ln m/d ln V is 0.01. The net moment doesn't change.", "A small strain leads to a lower energy, so the structure may be unstable, and these results are for it with its symmetry kept.", "The remaining notes are on the crystal's structure and ground state.", "The magnetic order is undecided, since the lowest states are too close to rank with confidence.", "The gap depends on the order: in r²SCAN+U and on the same k-points, another state, with opposed spins and no net moment, has a gap that is 0.08 eV wider."]}, "run_times": {"this_property": ["r²SCAN+U relaxation in a fixed cell, 5 runs (18 atoms, 128 k-points, spin-polarised): from 18 s (1 step) to 27 s (2 steps) on 16 vCPUs (Intel Xeon), summing to 1.9 min.", "r²SCAN+U single point with band energies, 3 runs (18 atoms, 128 k-points, bands at 15 k-points, spin-polarised): 13 to 18 s each on 16 vCPUs (Intel Xeon), summing to 44 s.", "Together these used 42 vCPU-minutes."]}}